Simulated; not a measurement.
{"formula": "Y3GaS6", "space_group": "Cmc2_1", "property": "infrared spectrum", "method": {"name": "r²SCAN, from the harmonic vibrations at Γ and the Born charges", "program": "dft", "known_error": "In our tests of r²SCAN on 200 measured infrared and Raman lines of 41 crystals, half of the frequencies were within 1.6% and nine in ten within 7%, soft ones worst, but no intensity was compared with a measurement."}, "notes": ["By symmetry, the optical modes are 13A2, seen in Raman spectra alone; and 16A1 + 12B1 + 16B2, seen in both Raman and infrared spectra.", "Only a few kinds of bond are examined in naming a mode's motion, so it may also stretch others.", "The lines are at their harmonic, transverse frequencies. Stability away from Γ wasn't calculated. Intensities are areas, averaged over directions and for a mole of the formula as it's written. A relative one has the largest as 100, and is null where symmetry forbids the line. Brackets give the direction of the field that is absorbed. Only the main shares of the kinetic energy are given.", "The remaining notes are on the crystal's structure and ground state.", "The gap in r²SCAN is typically 20 to 30% too narrow, by our tests."], "caution": "Some of these results are doubtful; see the notes after them.", "values": {"infrared_active_lines": 44, "strongest_line_cm-1": 236, "its_intensity_km_per_mol": 651, "total_intensity_km_per_mol": 4729, "highest_polar_longitudinal_frequency_cm-1": 386, "lines": [{"frequency_cm-1": 83, "symmetry": "A2", "relative_intensity": null, "raman_active": true, "kinetic_energy": "Y 46%, Ga 31%, S 24%"}, {"frequency_cm-1": 86, "symmetry": "A1 (∥ c)", "relative_intensity": 0, "raman_active": true, "kinetic_energy": "Y 64%, S 33%"}, {"frequency_cm-1": 89, "symmetry": "B1 (∥ a)", "relative_intensity": 0, "raman_active": true, "kinetic_energy": "Y 81%, S 18%"}, {"frequency_cm-1": 93, "symmetry": "B2 (∥ b)", "relative_intensity": 0, "raman_active": true, "kinetic_energy": "Y 66%, S 22%"}, {"frequency_cm-1": 96, "symmetry": "A2", "relative_intensity": null, "raman_active": true, "kinetic_energy": "Y 78%, S 21%"}, {"frequency_cm-1": 97, "symmetry": "B1 (∥ a)", "relative_intensity": 0, "raman_active": true, "kinetic_energy": "Y 66%, S 17%, Ga 17%"}, {"frequency_cm-1": 100, "symmetry": "A1 (∥ c)", "relative_intensity": 0, "raman_active": true, "kinetic_energy": "Ga 52%, S 25%, Y 23%"}, {"frequency_cm-1": 104, "symmetry": "A2", "relative_intensity": null, "raman_active": true, "kinetic_energy": "Y 54%, Ga 25%, S 21%"}, {"frequency_cm-1": 110, "symmetry": "A1 (∥ c)", "relative_intensity": 1, "raman_active": true, "kinetic_energy": "Y 79%, S 16%"}, {"frequency_cm-1": 114, "symmetry": "B2 (∥ b)", "relative_intensity": 3, "raman_active": true, "kinetic_energy": "Ga 41%, Y 32%, S 27%"}, {"frequency_cm-1": 117, "symmetry": "B2 (∥ b)", "relative_intensity": 0, "raman_active": true, "kinetic_energy": "Y 73%, S 16%"}, {"frequency_cm-1": 119, "symmetry": "B1 (∥ a)", "relative_intensity": 9, "raman_active": true, "kinetic_energy": "Y 37%, Ga 35%, S 28%"}, {"frequency_cm-1": 124, "symmetry": "A2", "relative_intensity": null, "raman_active": true, "kinetic_energy": "Y 75%, S 24%"}, {"frequency_cm-1": 125, "symmetry": "A1 (∥ c)", "relative_intensity": 9, "raman_active": true, "kinetic_energy": "Y 36%, S 35%, Ga 29%"}, {"frequency_cm-1": 135, "symmetry": "B2 (∥ b)", "relative_intensity": 8, "raman_active": true, "kinetic_energy": "Y 40%, Ga 38%, S 22%"}, {"frequency_cm-1": 136, "symmetry": "A2", "relative_intensity": null, "raman_active": true, "kinetic_energy": "Y 74%, S 19%"}, {"frequency_cm-1": 143, "symmetry": "B2 (∥ b)", "relative_intensity": 1, "raman_active": true, "kinetic_energy": "Y 77%, S 18%"}, {"frequency_cm-1": 166, "symmetry": "A1 (∥ c)", "relative_intensity": 1, "raman_active": true, "kinetic_energy": "Y 66%, S 30%"}, {"frequency_cm-1": 170, "symmetry": "A1 (∥ c)", "relative_intensity": 3, "raman_active": true, "kinetic_energy": "S 73%, Y 21%", "motion": "stretches Y–S"}, {"frequency_cm-1": 177, "symmetry": "B1 (∥ a)", "relative_intensity": 17, "raman_active": true, "kinetic_energy": "S 81%, Y 19%", "motion": "stretches Y–S"}, {"frequency_cm-1": 177, "symmetry": "A2", "relative_intensity": null, "raman_active": true, "kinetic_energy": "S 87%", "motion": "stretches Y–S"}, {"frequency_cm-1": 178, "symmetry": "A1 (∥ c)", "relative_intensity": 2, "raman_active": true, "kinetic_energy": "S 49%, Y 36%, Ga 15%"}, {"frequency_cm-1": 181, "symmetry": "B1 (∥ a)", "relative_intensity": 14, "raman_active": true, "kinetic_energy": "S 53%, Y 46%"}, {"frequency_cm-1": 202, "symmetry": "A2", "relative_intensity": null, "raman_active": true, "kinetic_energy": "S 85%, Y 15%", "motion": "turns GaS₄ groups"}, {"frequency_cm-1": 204, "symmetry": "B2 (∥ b)", "relative_intensity": 22, "raman_active": true, "kinetic_energy": "Y 78%, S 19%"}, {"frequency_cm-1": 206, "symmetry": "B1 (∥ a)", "relative_intensity": 4, "raman_active": true, "kinetic_energy": "S 80%, Y 19%", "motion": "stretches Y–S"}, {"frequency_cm-1": 209, "symmetry": "A1 (∥ c)", "relative_intensity": 19, "raman_active": true, "kinetic_energy": "S 63%, Y 37%", "motion": "stretches Y–S"}, {"frequency_cm-1": 216, "symmetry": "B1 (∥ a)", "relative_intensity": 0, "raman_active": true, "kinetic_energy": "S 85%", "motion": "stretches Y–S"}, {"frequency_cm-1": 220, "symmetry": "B2 (∥ b)", "relative_intensity": 89, "raman_active": true, "kinetic_energy": "S 80%, Y 20%", "motion": "stretches Y–S"}, {"frequency_cm-1": 222, "symmetry": "A2", "relative_intensity": null, "raman_active": true, "kinetic_energy": "S 95%", "motion": "stretches Y–S"}, {"frequency_cm-1": 225, "symmetry": "B1 (∥ a)", "relative_intensity": 75, "raman_active": true, "kinetic_energy": "S 86%", "motion": "stretches Y–S"}, {"frequency_cm-1": 227, "symmetry": "A1 (∥ c)", "relative_intensity": 8, "raman_active": true, "kinetic_energy": "S 69%, Y 25%", "motion": "stretches Y–S"}, {"frequency_cm-1": 229, "symmetry": "B1 (∥ a)", "relative_intensity": 33, "raman_active": true, "kinetic_energy": "S 69%, Y 30%", "motion": "stretches Y–S"}, {"frequency_cm-1": 229, "symmetry": "B2 (∥ b)", "relative_intensity": 4, "raman_active": true, "kinetic_energy": "S 82%, Y 18%", "motion": "stretches Y–S"}, {"frequency_cm-1": 230, "symmetry": "A2", "relative_intensity": null, "raman_active": true, "kinetic_energy": "S 77%, Y 22%", "motion": "stretches Y–S"}, {"frequency_cm-1": 233, "symmetry": "A2", "relative_intensity": null, "raman_active": true, "kinetic_energy": "S 91%"}, {"frequency_cm-1": 234, "symmetry": "B2 (∥ b)", "relative_intensity": 32, "raman_active": true, "kinetic_energy": "S 79%", "motion": "stretches Y–S"}, {"frequency_cm-1": 236, "symmetry": "A1 (∥ c)", "relative_intensity": 100, "raman_active": true, "kinetic_energy": "S 78%, Y 19%", "motion": "stretches Y–S"}, {"frequency_cm-1": 244, "symmetry": "A1 (∥ c)", "relative_intensity": 19, "raman_active": true, "kinetic_energy": "S 73%, Y 18%", "motion": "stretches Y–S"}, {"frequency_cm-1": 249, "symmetry": "B2 (∥ b)", "relative_intensity": 28, "raman_active": true, "kinetic_energy": "S 81%", "motion": "stretches Y–S"}, {"frequency_cm-1": 252, "symmetry": "A2", "relative_intensity": null, "raman_active": true, "kinetic_energy": "S 87%", "motion": "bends GaS₄ groups"}, {"frequency_cm-1": 255, "symmetry": "A1 (∥ c)", "relative_intensity": 26, "raman_active": true, "kinetic_energy": "S 82%", "motion": "stretches Y–S"}, {"frequency_cm-1": 257, "symmetry": "B1 (∥ a)", "relative_intensity": 43, "raman_active": true, "kinetic_energy": "S 79%", "motion": "stretches Y–S"}, {"frequency_cm-1": 258, "symmetry": "B2 (∥ b)", "relative_intensity": 0, "raman_active": true, "kinetic_energy": "S 87%", "motion": "stretches Y–S"}, {"frequency_cm-1": 282, "symmetry": "B2 (∥ b)", "relative_intensity": 3, "raman_active": true, "kinetic_energy": "S 84%", "motion": "stretches Y–S"}, {"frequency_cm-1": 291, "symmetry": "B1 (∥ a)", "relative_intensity": 12, "raman_active": true, "kinetic_energy": "S 85%", "motion": "stretches Y–S"}, {"frequency_cm-1": 323, "symmetry": "B2 (∥ b)", "relative_intensity": 24, "raman_active": true, "kinetic_energy": "S 83%, Ga 17%", "motion": "stretches Ga–S antisymmetrically"}, {"frequency_cm-1": 323, "symmetry": "A1 (∥ c)", "relative_intensity": 10, "raman_active": true, "kinetic_energy": "S 84%"}, {"frequency_cm-1": 330, "symmetry": "A1 (∥ c)", "relative_intensity": 9, "raman_active": true, "kinetic_energy": "S 91%", "motion": "stretches Ga–S"}, {"frequency_cm-1": 331, "symmetry": "B2 (∥ b)", "relative_intensity": 0, "raman_active": true, "kinetic_energy": "S 90%", "motion": "stretches Ga–S"}, {"frequency_cm-1": 331, "symmetry": "A2", "relative_intensity": null, "raman_active": true, "kinetic_energy": "S 93%", "motion": "stretches Y–S"}, {"frequency_cm-1": 337, "symmetry": "A1 (∥ c)", "relative_intensity": 33, "raman_active": true, "kinetic_energy": "S 81%", "motion": "stretches Ga–S antisymmetrically"}, {"frequency_cm-1": 343, "symmetry": "B1 (∥ a)", "relative_intensity": 44, "raman_active": true, "kinetic_energy": "S 81%, Ga 16%", "motion": "stretches Ga–S antisymmetrically"}, {"frequency_cm-1": 345, "symmetry": "B2 (∥ b)", "relative_intensity": 4, "raman_active": true, "kinetic_energy": "S 95%", "motion": "stretches Y–S"}, {"frequency_cm-1": 348, "symmetry": "A2", "relative_intensity": null, "raman_active": true, "kinetic_energy": "S 77%, Ga 21%", "motion": "stretches Ga–S antisymmetrically"}, {"frequency_cm-1": 367, "symmetry": "A1 (∥ c)", "relative_intensity": 13, "raman_active": true, "kinetic_energy": "S 81%, Ga 18%", "motion": "stretches Ga–S"}, {"frequency_cm-1": 374, "symmetry": "B2 (∥ b)", "relative_intensity": 2, "raman_active": true, "kinetic_energy": "S 81%, Ga 18%", "motion": "stretches Ga–S"}]}, "structure": {"cell": {"a": 10.694, "b": 13.287, "c": 6.451}, "sites": [["Y", "4a", 0, 0.0984, 0], ["Y", "8b", 0.185, 0.4002, 0.0875], ["Ga", "4a", 0, 0.2996, 0.6251], ["S", "4a", 0, 0.2832, 0.2758], ["S", "4a", 0, 0.459, 0.7691], ["S", "8b", 0.1626, 0.03, 0.2928], ["S", "8b", 0.1647, 0.2331, 0.8025]], "relaxed_in": "r²SCAN", "starting_structure": "a calculated one from the Materials Project"}, "ground_state": {"method": "r²SCAN", "program": "dft", "energy_above_hull_meV_per_atom": 0, "magnetic_order": "none"}, "notes_on_the_results": {"notes": ["The second strongest line, at 220 cm⁻¹, is 89% as strong as the strongest, so a small error could make them change places.", "The Born charges, as means over directions and each element's atoms, are 3.76 for Y, 2.61 for Ga and −2.31 for S. A line's dipole needn't follow from the mean Born charges, since their principal values run from −3.02 to −1.88 for S."]}, "run_times": {"this_property": ["r²SCAN DFPT Γ-point phonons, permittivity and Born charges with their ground state (20 atoms, 48 k-points, further k-points of its own for the field's response): 91 s on 16 vCPUs (AMD EPYC)."]}}